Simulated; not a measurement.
{"formula": "Mg3Ti2O7", "space_group": "Cmc2_1", "property": "elastic stiffness", "method": {"name": "r²SCAN, from the stresses under strains of about 1% with the atoms relaxed, at 0 K", "program": "dft", "known_error": "In our tests of r²SCAN on semiconductors and insulators without moments, the bulk modulus was typically 6% from the measured one (167 crystals), and the shear modulus 4%, mostly too high (57)."}, "notes": ["The constants are the independent ones, in Voigt's notation, with x along a and y in the plane of a and b.", "The first three moduli are a polycrystal's, as Hill's means of Reuss's and Voigt's bounds, and they give the sound speeds and the Debye temperature. The hydrostatic bulk modulus is a single crystal's, in the limit of zero pressure. The minimum conductivity is Cahill's estimate of what vibrations alone would carry in the same solid fully disordered, at high temperature, and isn't the crystal's.", "An elastically stable crystal can still have unstable vibrations.", "The remaining notes are on the crystal's structure and ground state.", "In a wide-gap oxide of Ti, V, Nb, Ta, Mo or W, the gap in r²SCAN is typically 0 to 15% below the measured edge of absorption, by our tests."], "structure": {"cell": {"a": 17.729, "b": 5.131, "c": 5.316}, "sites": [["Mg", "4a", 0, 0.2411, 0], ["Mg", "8b", 0.1945, 0.2566, 0.1171], ["Ti", "8b", 0.1061, 0.2579, 0.5587], ["O", "4a", 0, 0.1358, 0.6073], ["O", "8b", 0.0798, 0.422, 0.2179], ["O", "8b", 0.1324, 0.0626, 0.8476], ["O", "8b", 0.2062, 0.3721, 0.4913]], "relaxed_in": "r²SCAN", "starting_structure": "a calculated one from the Alexandria database"}, "values": {"bulk_modulus_GPa": 170, "shear_modulus_GPa": 89.1, "young_modulus_GPa": 228, "poisson_ratio": 0.28, "elastically_stable": true, "elastic_constants_GPa": {"C11": 311, "C12": 91.1, "C13": 115, "C22": 286, "C23": 101, "C33": 326, "C44": 60.8, "C55": 83.1, "C66": 107}, "density_g_per_cm3": 3.85, "hydrostatic_bulk_modulus_GPa": 170, "bulk_modulus_bounds_GPa": [170, 171], "shear_modulus_bounds_GPa": [87.1, 91.2], "universal_anisotropy_index": 0.24, "bulk_over_shear_modulus": 1.91, "young_moduli_along_x_y_z_GPa": [258, 244, 266], "linear_compressibilities_along_x_y_z_per_TPa": [1.93, 2.29, 1.68], "longitudinal_sound_speed_km_per_s": 8.66, "transverse_sound_speed_km_per_s": 4.81, "mean_sound_speed_km_per_s": 5.36, "debye_temperature_K": 738, "minimum_lattice_thermal_conductivity_W_per_m_K": 2.2}, "ground_state": {"method": "r²SCAN", "program": "dft", "energy_above_hull_meV_per_atom": 72, "magnetic_order": "none"}, "run_times": {"this_property": ["r²SCAN relaxation in a fixed cell for the elastic constants, 7 runs (24 atoms, 72 k-points): from 9 s (1 step) to 35 s (6 steps) on 16 vCPUs (AMD EPYC), summing to 3.3 min."]}}